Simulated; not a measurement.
{"formula": "NaMgCrCl6", "space_group": "P-31c", "property": "band gap", "method": {"name": "HSE06, without phonons or spin–orbit coupling", "program": "dft", "known_error": "In our tests on 44 magnetic insulators of 3d metals, HSE06 missed the measured gap, mostly an edge of absorption, by 0.7 eV on average, and was usually too wide."}, "notes": ["The least direct gap is taken within one spin.", "HSE06's band edges were sought on its k-mesh, at points where the ground state's bands lie at or near their edges, and where its own levels pointed to a narrower gap. So a place that symmetry doesn't fix is usually taken from those bands, and is only rough.", "Excitations within a partly filled d shell can absorb light far below this gap.", "Coordinates of k are in the reciprocal axes of the conventional cell.", "The remaining notes are on the crystal's structure and ground state.", "r²SCAN+U can choose the wrong magnetic order, or give one to a crystal that really has none."], "caution": "The crystal's structure or ground state is in some doubt; see the notes after the results.", "structure": {"cell": {"a": 6.27, "c": 12.191}, "sites": [["Na", "2b", 0, 0, 0], ["Mg", "2c", "1/3", "2/3", 0.25], ["Cr", "2d", "2/3", "1/3", 0.25], ["Cl", "12i", 0.0156, 0.3687, 0.6381]], "relaxed_in": "r²SCAN+U (U = 1 eV on Cr)", "starting_structure": "a calculated one from the Alexandria database"}, "values": {"band_gap_eV": 4.09, "gap_type": "indirect, but nearly direct", "valence_top_at": "near k = (0.57, −0.29, 0.42)", "conduction_bottom_at": "near k = (0.43, −0.19, 0.33)", "least_direct_gap_eV": 4.11, "least_direct_gap_at": "near k = (0.52, −0.25, 0.45)", "sizes_of_the_largest_moments_within_atomic_spheres_μB": {"Cr": 2.77}}, "ground_state": {"method": "r²SCAN+U", "program": "dft", "energy_above_hull_meV_per_atom": 0, "band_gap_eV": 2.87, "magnetic_order": "ferromagnetic", "kind_of_order_is_decided_in_this_method": false}, "notes_on_the_results": {"notes": ["At their nearest, the two edges' k-points lie 0.15 Å⁻¹ apart.", "Both edges belong to the majority spin.", "The remaining notes are on the crystal's structure and ground state.", "The magnetic order is undecided, since the lowest states are too close to rank with confidence.", "The gap depends on the order: in r²SCAN+U and on the same k-points, another state, with opposed spins and no net moment, has a gap that is 0.07 eV wider."]}, "run_times": {"this_property": ["HSE06 single point with band energies (18 atoms, 32 k-points, bands at 3 k-points, spin-polarised): 2.0 min on 16 vCPUs (Intel Xeon)."]}}